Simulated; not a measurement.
{"formula": "Y3Zn4Ge4", "space_group": "Immm", "property": "Bader charges", "method": {"name": "r²SCAN, with Bader's analysis of the density", "program": "our DFT code", "known_error": "In our tests on over 100 crystals, our DFT code's and VASP's mean charges of an element differed by 0.01 e in the median, and by about 0.3 e at most, in perchlorates, where our DFT code's match a calculation with all the electrons."}, "notes": ["Sites are numbered by element in the order of the structure's list, and are given only where an element's atoms differ by 0.05 e or more.", "A Bader charge is not an oxidation state: in a salt it's usually smaller, and in an alloy it also counts how the atoms share the space.", "Our own script averages the atoms' charges, and gives any maximum of the density on a bond between two like atoms of a non-metal or metalloid to those atoms.", "Electrons between the atoms, as in an electride, count as an atom's unless the density has a maximum there."], "structure": {"cell": {"a": 4.072, "b": 4.151, "c": 24.986}, "sites": [["Y", "2a", 0, 0, 0], ["Y", "4j", 0.5, 0, 0.3578], ["Zn", "4i", 0, 0, 0.2506], ["Zn", "4j", 0.5, 0, 0.0941], ["Ge", "4i", 0, 0, 0.4514], ["Ge", "4j", 0.5, 0, 0.1894]], "relaxed_in": "r²SCAN", "starting_structure": "a calculated one from the Open Quantum Materials Database"}, "values": {"mean_charges_e": {"Y": 1.64, "Zn": -0.17, "Ge": -1.06}, "charges_of_unlike_sites_e": {"Zn1": 0.14, "Zn2": -0.47}, "mean_basin_volumes_Å3": {"Y": 16.6, "Zn": 16.9, "Ge": 23.5}}, "ground_state": {"method": "r²SCAN", "program": "our DFT code", "energy_above_hull_meV_per_atom": 47, "magnetic_order": "none"}, "run_times": {"this_property": ["Our DFT code, r²SCAN single point with Bader charges (11 atoms, 384 k-points): 54 s on 4 vCPUs (AMD EPYC)."]}}